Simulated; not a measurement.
{"formula": "Mn(NH2)2F2", "space_group": "C2/m", "property": "electric field gradients and quadrupole couplings", "method": {"name": "r²SCAN+rVV10", "program": "dft", "known_error": "In our tests on 74 crystals, none a known magnet or with a U, 83 quadrupole couplings lay typically 10% from the measured ones, but small ones can be far off, and in four salts with nearly degenerate d orbitals Fe's Mössbauer splittings were mostly 1.6 to 3 times too large."}, "notes": ["The gradients are for atoms at rest. Vzz is the tensor's principal value of largest size. A coupling is the size of eQVzz/h, for the isotope's tabulated quadrupole moment Q (Stone, IAEA, INDC(NDS)-0833, 2021). A site's number counts its element's sites in the structure's order.", "The gradients are those of the magnetic state, whose order, uneven filling of the orbitals or slight distortion can give a site a gradient or an asymmetry that the structure's symmetry forbids. Where it makes a site's atoms differ, the largest is given. An NQR line leaves out the hyperfine field of that order, which would split it.", "Our tests had no ²H, and no ¹⁴N in a molecule. Where water or a CH₃, NH₃ or NH₄ group turns, a measured coupling is an average, and can be far smaller.", "The remaining notes are on the crystal's structure and ground state.", "Without a U, the gap in r²SCAN+rVV10 of a compound with moments on an open d shell can be several times too narrow.", "r²SCAN+rVV10 can choose the wrong magnetic order, or give one to a crystal that really has none."], "caution": "Some of these results are doubtful; see the notes after them.", "values": {"sites": {"Mn": {"Vzz_1e21_V_per_m2": 3.65, "asymmetry": 0.08, "Vzz_axis": "towards a neighbouring F", "isotope": "55Mn", "quadrupole_coupling_size_MHz": 29.1, "highest_NQR_line_MHz": 8.72}, "N": {"Vzz_1e21_V_per_m2": -2.54, "asymmetry": 0.81, "isotope": "14N", "quadrupole_coupling_size_MHz": 1.26, "highest_NQR_line_MHz": 1.2}, "H1": {"Vzz_1e21_V_per_m2": 3.28, "asymmetry": 0.06, "isotope": "2H", "quadrupole_coupling_size_MHz": 0.226, "highest_NQR_line_MHz": 0.173}, "H2": {"Vzz_1e21_V_per_m2": 3.42, "asymmetry": 0.08, "isotope": "2H", "quadrupole_coupling_size_MHz": 0.236, "highest_NQR_line_MHz": 0.182}, "F": {"Vzz_1e21_V_per_m2": 11.8, "asymmetry": 0.01}}}, "structure": {"cell": {"a": 10.328, "b": 2.934, "c": 4.898, "beta": 106.12}, "sites": [["Mn", "2a", 0, 0, 0], ["N", "4i", 0.393, 0, 0.7737], ["H", "4i", 0.2957, 0, 0.7849], ["H", "4i", 0.3953, 0, 0.567], ["F", "4i", 0.1107, 0, 0.7729]], "relaxed_in": "r²SCAN+rVV10", "starting_structure": "a calculated one from the Open Quantum Materials Database"}, "ground_state": {"method": "r²SCAN+rVV10", "program": "dft", "energy_above_hull_meV_per_atom": 60, "magnetic_order": "antiferromagnetic"}, "notes_on_the_results": {"notes": ["By Löwdin's projections, Mn's d orbitals hold 4.99 electrons, and dxy + dx²−y² − (dxz + dyz)/2 − dz² is +0.21, with z along the axis of Vzz. These counts move charge from anions to cations, so they compare only between sites with like neighbours, and to about 0.03 electron. A positive imbalance makes Vzz more positive, but uneven p orbitals, which aren't counted, often outweigh it.", "Where the asymmetry is near 1, Vzz's sign and axis say little.", "The remaining notes are on the crystal's structure and ground state.", "In its magnetic order, a distortion shifts atoms by up to 0.01 Å, which is averaged out in the structure that is given."]}, "run_times": {"this_property": ["r²SCAN+rVV10 single point with electric field gradients (36 atoms, 192 k-points, spin-polarised): 54 s on 16 vCPUs (AMD EPYC).", "r²SCAN+rVV10 single point (36 atoms, 192 k-points, spin-polarised): 2.3 min on 16 vCPUs (Intel Xeon).", "Together these used 52 vCPU-minutes."]}}